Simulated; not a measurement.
{"formula": "Co2PS3", "space_group": "P2_1", "property": "band gap", "method": {"name": "HSE06, without phonons or spin–orbit coupling", "program": "dft", "known_error": "In our tests on 44 magnetic insulators of 3d metals, HSE06 missed the measured gap, mostly an edge of absorption, by 0.7 eV on average, and was usually too wide."}, "notes": ["The least direct gap is taken within one spin.", "HSE06's band edges were sought on its k-mesh, at points where the ground state's bands lie at or near their edges, and where its own levels pointed to a narrower gap. So a place that symmetry doesn't fix is usually taken from those bands, and is only rough.", "HSE06 can open a false gap in a magnetic chalcogenide, pnictide or intermetallic compound of V, Cr, Fe, Co or Ni that is really a metal, or make a real gap far too wide: in one of our tests three times the measured one.", "Coordinates of k are in the reciprocal axes of the conventional cell.", "The remaining notes are on the crystal's structure and ground state.", "Without a U, r²SCAN can turn an insulating sulfide or selenide with moments into a metal, as r²SCAN did GaV₄S₈ in our tests, though most such metals had no gap in HSE06 either.", "r²SCAN can give a metal moments that are too large, or that the real one lacks, and can choose the wrong order."], "values": {"band_gap_eV": 0.07, "gap_type": "indirect", "valence_top_at": "zone-boundary point k = (0.5, 0, 0)", "conduction_bottom_at": "near k = (0.21, 0.05, 0.31)", "least_direct_gap_eV": 0.28, "least_direct_gap_at": "near k = (0.23, 0.05, 0.29)"}, "structure": {"cell": {"a": 5.414, "b": 5.465, "c": 5.506, "beta": 90.76}, "sites": [["Co", "2a", 0.0005, 0, 0.2455], ["Co", "2a", 0.496, 0.5036, 0.2489], ["P", "2a", 0.1115, 0.6172, 0.1341], ["S", "2a", 0.1115, 0.8893, 0.6377], ["S", "2a", 0.383, 0.1143, 0.1395], ["S", "2a", 0.3847, 0.3915, 0.6419]], "relaxed_in": "r²SCAN", "starting_structure": "a calculated one from the Materials Project"}, "ground_state": {"method": "r²SCAN", "program": "dft", "energy_above_hull_meV_per_atom": 36, "band_gap_eV": 0.0, "magnetic_order": "ferromagnetic"}, "notes_on_the_results": {"notes": ["Both edges belong to the majority spin."]}, "run_times": {"this_property": ["HSE06 single point with band energies, 5 runs (12 atoms, 5×5×5 k-mesh, spin-polarised): from 86 s (bands at 19 k-points) to 2.6 min (bands at 20 k-points) on 16 vCPUs (AMD EPYC), summing to 10 min.", "PBEsol+U single point, 6 runs (12 atoms, 3×3×3 k-mesh, spin-polarised): 10 to 21 s each on 4 vCPUs (AMD EPYC), summing to 92 s.", "PBEsol+U search for the lowest filling of the orbitals (12 atoms, 3×3×3 k-mesh, spin-polarised, light settings): 2.5 min on 4 vCPUs (AMD EPYC).", "Together these used 2.9 vCPU-hours."]}}